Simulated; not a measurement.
{"material": "amorphous SiO₂/largely crystalline HfO₂ with an oxide layer of 75% Ta and 25% Pm", "family": "dipole layers between amorphous silica and largely crystalline hafnia", "design": {"dopant": "Pm", "codopant": "Ta", "share": 75}, "added_cations_1e14_per_cm2": {"Pm": 1.81, "Ta": 5.44}, "method": "Learned potentials made this structure. NEP89 quenched the two films, and PET-MAD relaxed them, and then, with every mass set to 25 u, melted the middle of the stack at 5000 K, held it at 3200 K for 4.5 ps, cooled it to 1400 K in 9 ps and then to 100 K, and relaxed it. r²SCAN in our DFT code at 500 eV (PAW, Γ point, dipole correction) then relaxed it for up to 12 steps, towards 0.12 eV/Å. Atoms tagged 0 stayed where the potentials put them, and those tagged 2 moved as one body. The undoped stacks' and crystalline oxides' values were calculated beforehand in our DFT code, with the same PAW files. A threshold shift is the vacuum step of a blank, which is the same stack with a layer of HfO₂, less this stack's. The learned potential is poor for open 4f shells, so it melted La in place of Pm, and only the DFT relaxation tells the two apart. There Pm is trivalent, with its 4f electrons held in the core, so their levels are left out of the gap.", "check_against_measurements": "This method missed its check: for six elements, differences between mean shifts were 0.32 V off, where 0.25 was allowed and predicting no change gives 0.44. That supports a large change's direction, and not its size. The other quantities are unchecked. No measured shift was compared for Pm.", "limits": "There is no silicon channel, gate metal or fixed charge, and the layer was put at the interface by hand. The potentials have no explicit long-range electrostatics. PET-MAD's energies favour large dipoles more than r²SCAN's do, so it probably exaggerates differences between layers. The slab's free faces can set its gap. The melt's height is fixed by an assumed volume for each oxide, which the added thickness mostly repeats.", "note": "This is one small glass. Its step scatters from glass to glass by 0.6 to 1.2 V, depending on the layer, so only the mean of many is a prediction. A state's shares are as our DFT code divides it among the atoms, and another division would give other shares.", "caution": "Some of these results are doubtful; see the notes after them.", "zero_of_the_shifts": "The blank only adds HfO₂ to HfO₂, which should shift nothing, yet its vacuum step lies 0.26 ± 0.05 V from that of the stack with no layer, for an unknown cause. So the zero of these shifts is unsure by about that much, and those from the blank were mostly more negative than the measured ones. This layer's mean shift is negative from the blank and positive from the stack with no layer, so the calculation doesn't show which way it moves a threshold.", "threshold_shift_of_all_cells_V": {"mean": -0.23, "standard_error": 0.068, "cells": 128, "mean_from_the_stack_with_no_layer": 0.035}, "r2SCAN": {"vacuum_step_hafnia_less_silica_eV": -0.881, "slab_gap_eV": 3.608, "highest_filled_state_shares": {"O": 0.95, "Si": 0.0, "Hf": 0.05, "Ta": 0.0, "Pm": 0.0}, "lowest_empty_state_shares": {"O": 0.34, "Si": 0.0, "Hf": 0.16, "Ta": 0.49, "Pm": 0.0}, "threshold_shift_V": -0.98, "largest_force_left_eV_per_angstrom": 0.058, "dopants": {"Pm": {"effective_coordination_number": 5.51, "oxygen_bond_angstrom": 2.374, "share_of_its_oxygens_on_Si": 0.25, "share_of_its_oxygens_on_Hf": 0.83}, "Ta": {"effective_coordination_number": 5.2, "oxygen_bond_angstrom": 1.95, "share_of_its_oxygens_on_Si": 0.19, "share_of_its_oxygens_on_Hf": 0.74}}, "Si_O_Si_bridges": 42, "oxygens_on_one_Si": 12, "O_O_bonds": 0}, "structure_from_the_learned_potentials": {"cell_angstrom": [10.5, 10.5, 30.0], "elements": "O O O O Si O Si O O O O O Si O O Si Si Si O Si Si O O O Si O Si O O Si O O O Si O O O O O Si Si O O Si O O O O O Si Si O O O O O O Si Si O Si O O O Si Si O O Si O O Si O Hf Hf O O O O O O O O O O O O Hf O O Hf Hf O O O Hf Hf O O Hf O Hf Hf O Hf Hf Hf Hf O O Hf O Hf O O O O O O O O O O Hf O O O O Hf Hf Hf Hf O O O O Hf O Hf O O Hf O O O Ta O O Pm O O O Ta O O O Ta Ta Pm O O O Ta O Ta O O O O O", "tags": "01001111001000010100011011110001001000001110110010001011111100011010110121211222221112211222122211121112112111222212111121112122211212222221211111111111111111111111111111", "positions_angstrom": [[7.958, 3.794, 7.814], [6.199, 8.834, 10.275], [5.118, 6.359, 5.514], [9.864, 5.05, 6.263], [2.843, 9.823, 9.706], [0.797, 2.942, 9.942], [3.533, 5.306, 10.435], [5.221, 0.461, 11.774], [9.252, 0.925, 7.965], [0.346, 1.408, 5.832], [5.09, 5.876, 10.464], [6.62, 9.999, 7.827], [1.799, 3.466, 8.776], [5.679, 4.941, 7.602], [5.818, 0.955, 5.654], [0.026, 0.11, 15.162], [1.825, 1.175, 6.509], [6.509, 10.124, 11.285], [1.164, 7.209, 6.72], [4.845, 2.131, 6.205], [5.746, 4.946, 5.97], [6.567, 3.941, 9.86], [2.74, 7.197, 15.124], [1.703, 10.051, 6.515], [0.812, 1.481, 10.652], [1.64, 7.156, 12.523], [7.463, 3.942, 13.206], [7.166, 5.066, 12.077], [5.318, 7.782, 7.843], [0.31, 5.913, 7.294], [3.46, 8.271, 6.168], [1.351, 5.023, 14.438], [8.858, 8.914, 8.994], [5.643, 9.071, 8.776], [2.471, 8.927, 11.022], [2.117, 8.838, 8.594], [7.311, 4.863, 5.505], [4.976, 3.59, 5.453], [1.847, 2.175, 7.797], [2.095, 8.552, 6.995], [9.183, 7.393, 9.553], [9.557, 0.55, 13.912], [6.042, 3.301, 13.678], [9.296, 1.217, 6.335], [9.958, 0.684, 16.596], [3.21, 4.022, 9.451], [4.357, 10.012, 9.094], [9.771, 6.56, 8.32], [7.835, 6.523, 10.045], [6.4, 3.652, 8.286], [5.002, 7.804, 6.243], [8.697, 2.614, 5.759], [10.476, 7.559, 10.578], [8.28, 0.032, 5.786], [10.222, 0.382, 10.22], [4.481, 5.556, 14.099], [3.103, 4.933, 11.953], [8.907, 0.029, 9.328], [9.312, 7.886, 15.738], [3.12, 2.952, 14.083], [6.719, 10.214, 6.19], [3.318, 1.574, 5.932], [5.481, 2.404, 7.715], [7.664, 0.394, 10.36], [9.821, 2.054, 13.322], [8.514, 4.124, 6.317], [2.262, 0.778, 10.237], [6.064, 8.851, 5.565], [6.685, 5.421, 10.579], [10.059, 6.448, 15.885], [1.253, 4.799, 8.027], [1.575, 7.539, 10.949], [6.399, 2.382, 22.723], [9.231, 9.327, 20.279], [7.863, 2.379, 24.116], [3.529, 0.604, 19.14], [8.497, 0.486, 19.162], [1.145, 5.882, 22.726], [1.146, 9.386, 22.723], [1.148, 2.385, 22.733], [9.121, 9.395, 22.525], [3.91, 7.636, 24.482], [4.841, 2.844, 18.495], [5.13, 8.483, 18.381], [8.128, 4.682, 14.48], [6.716, 4.127, 24.545], [3.873, 9.396, 22.527], [7.995, 0.949, 17.261], [2.434, 2.029, 17.105], [3.908, 4.134, 24.493], [5.286, 7.63, 23.016], [7.868, 5.879, 24.115], [7.853, 5.639, 17.54], [1.471, 7.634, 24.535], [9.124, 2.383, 22.534], [5.28, 0.632, 23.015], [6.512, 4.096, 18.278], [4.807, 9.224, 14.524], [4.782, 1.826, 15.553], [0.03, 0.635, 23.018], [5.225, 0.636, 20.924], [1.582, 5.975, 16.455], [1.648, 2.951, 15.476], [6.721, 7.63, 24.541], [0.925, 4.191, 19.271], [9.038, 4.54, 16.175], [7.868, 9.383, 24.112], [4.114, 2.3, 20.356], [10.3, 0.57, 20.869], [0.483, 6.066, 18.385], [2.618, 5.882, 24.112], [6.395, 9.381, 22.726], [2.616, 2.383, 24.12], [9.156, 4.134, 24.489], [10.249, 2.938, 14.631], [1.464, 0.632, 24.544], [0.139, 9.039, 18.763], [10.278, 4.044, 20.843], [10.296, 2.568, 18.809], [2.371, 5.832, 19.949], [9.155, 0.631, 24.49], [10.495, 7.702, 20.837], [4.97, 4.116, 20.86], [4.452, 9.416, 20.13], [6.713, 0.632, 24.541], [8.197, 7.802, 14.561], [3.906, 0.635, 24.489], [1.467, 4.136, 24.547], [0.033, 7.635, 23.013], [9.099, 2.335, 20.397], [4.033, 8.282, 16.408], [0.032, 4.131, 23.021], [6.038, 7.777, 16.196], [9.123, 5.885, 22.529], [9.16, 7.636, 24.482], [3.875, 5.88, 22.529], [2.617, 9.386, 24.11], [3.873, 2.387, 22.534], [5.28, 4.128, 23.02], [5.754, 4.324, 16.397], [6.397, 5.878, 22.73], [4.278, 5.92, 20.421], [5.096, 7.651, 20.93], [5.723, 5.923, 18.866], [2.295, 2.898, 19.894], [6.742, 9.048, 14.541], [2.616, 8.694, 20.035], [8.495, 2.762, 12.693], [3.777, 0.704, 13.53], [1.49, 0.774, 14.864], [8.457, 8.244, 17.088], [0.55, 1.848, 12.226], [4.324, 1.247, 17.285], [2.483, 7.456, 17.619], [3.014, 4.516, 16.255], [6.057, 0.608, 17.708], [4.716, 3.892, 14.962], [2.653, 5.932, 13.536], [1.171, 0.705, 18.574], [7.484, 3.205, 19.76], [7.655, 8.229, 19.537], [7.37, 10.439, 15.513], [1.256, 7.56, 19.366], [7.978, 2.952, 17.033], [6.893, 7.431, 18.01], [3.467, 10.107, 16.709], [2.462, 6.494, 10.058], [7.049, 9.48, 12.714], [0.484, 4.141, 16.85], [10.458, 8.986, 15.354]]}, "structure_after_r2SCAN": {"cell_angstrom": [10.5, 10.5, 30.0], "elements": "O O O O Si O Si O O O O O Si O O Si Si Si O Si Si O O O Si O Si O O Si O O O Si O O O O O Si Si O O Si O O O O O Si Si O O O O O O Si Si O Si O O O Si Si O O Si O O Si O Hf Hf O O O O O O O O O O O O Hf O O Hf Hf O O O Hf Hf O O Hf O Hf Hf O Hf Hf Hf Hf O O Hf O Hf O O O O O O O O O O Hf O O O O Hf Hf Hf Hf O O O O Hf O Hf O O Hf O O O Ta O O Pm O O O Ta O O O Ta Ta Pm O O O Ta O Ta O O O O O", "tags": "01001111001000010100011011110001001000001110110010001011111100011010110121211222221112211222122211121112112111222212111121112122211212222221211111111111111111111111111111", "positions_angstrom": [[7.958, 3.794, 7.814], [6.244, 8.755, 10.23], [5.118, 6.359, 5.514], [9.864, 5.05, 6.263], [2.865, 9.772, 9.712], [0.863, 2.936, 9.982], [3.671, 5.234, 10.32], [5.381, 0.209, 11.892], [9.252, 0.925, 7.965], [0.346, 1.408, 5.832], [5.217, 5.838, 10.452], [6.62, 9.999, 7.827], [1.799, 3.466, 8.776], [5.679, 4.941, 7.602], [5.818, 0.955, 5.654], [0.416, -0.292, 14.977], [1.825, 1.175, 6.509], [6.658, 9.962, 11.287], [1.164, 7.209, 6.72], [4.845, 2.131, 6.205], [5.746, 4.946, 5.97], [6.605, 3.887, 9.856], [3.131, 6.839, 14.998], [1.703, 10.051, 6.515], [0.917, 1.438, 10.624], [1.836, 6.908, 12.486], [7.778, 3.73, 13.087], [7.407, 4.902, 12.02], [5.318, 7.782, 7.843], [0.31, 5.913, 7.294], [3.46, 8.271, 6.168], [1.777, 4.585, 14.312], [8.858, 8.914, 8.994], [5.643, 9.071, 8.776], [2.525, 8.859, 11.026], [2.117, 8.838, 8.594], [7.311, 4.863, 5.505], [4.976, 3.59, 5.453], [1.847, 2.175, 7.797], [2.095, 8.552, 6.995], [9.243, 7.398, 9.573], [9.887, 0.26, 13.813], [6.399, 3.019, 13.536], [9.296, 1.217, 6.335], [10.456, 0.208, 16.468], [3.282, 3.999, 9.303], [4.357, 10.012, 9.094], [9.771, 6.56, 8.32], [7.922, 6.501, 10.083], [6.4, 3.652, 8.286], [5.002, 7.804, 6.243], [8.697, 2.614, 5.759], [10.584, 7.515, 10.563], [8.28, 0.032, 5.786], [10.265, 0.395, 10.207], [4.763, 5.165, 13.946], [3.296, 4.693, 11.793], [8.947, 0.028, 9.328], [9.79, 7.447, 15.469], [3.538, 2.477, 14.032], [6.719, 10.214, 6.19], [3.318, 1.574, 5.932], [5.481, 2.404, 7.715], [7.704, 0.354, 10.354], [10.084, 1.793, 13.277], [8.514, 4.124, 6.317], [2.315, 0.735, 10.154], [6.064, 8.851, 5.565], [6.811, 5.355, 10.585], [10.546, 6.021, 15.675], [1.253, 4.799, 8.027], [1.683, 7.433, 10.96], [7.064, 1.849, 22.508], [9.844, 8.812, 20.071], [8.529, 1.847, 23.9], [4.043, 0.078, 18.971], [9.046, -0.017, 19.005], [1.811, 5.349, 22.511], [1.811, 8.854, 22.507], [1.814, 1.852, 22.517], [9.787, 8.862, 22.31], [4.575, 7.103, 24.266], [5.375, 2.342, 18.31], [5.673, 7.983, 18.173], [8.488, 4.426, 14.356], [7.381, 3.595, 24.33], [4.538, 8.864, 22.311], [8.499, 0.494, 17.13], [2.908, 1.548, 16.932], [4.573, 3.601, 24.277], [5.951, 7.098, 22.801], [8.533, 5.346, 23.899], [8.376, 5.165, 17.368], [2.136, 7.102, 24.319], [9.789, 1.85, 22.318], [5.945, 0.1, 22.8], [7.039, 3.616, 18.081], [5.273, 8.728, 14.378], [5.284, 1.416, 15.438], [0.695, 0.102, 22.802], [5.837, 0.128, 20.703], [2.031, 5.563, 16.334], [2.054, 2.514, 15.383], [7.386, 7.097, 24.326], [1.504, 3.671, 19.042], [9.516, 4.077, 15.957], [8.534, 8.851, 23.896], [4.677, 1.785, 20.173], [10.944, 0.057, 20.63], [1.034, 5.602, 18.241], [3.283, 5.349, 23.896], [7.06, 8.849, 22.511], [3.282, 1.851, 23.905], [9.821, 3.601, 24.273], [10.544, 2.611, 14.623], [2.129, 0.099, 24.329], [0.779, 8.584, 18.584], [10.888, 3.512, 20.628], [10.867, 2.034, 18.593], [2.974, 5.307, 19.725], [9.82, 0.099, 24.275], [11.097, 7.198, 20.639], [5.579, 3.595, 20.638], [5.072, 8.89, 19.953], [7.378, 0.1, 24.325], [8.688, 7.39, 14.276], [4.571, 0.102, 24.273], [2.133, 3.603, 24.331], [0.698, 7.102, 22.798], [9.688, 1.818, 20.188], [4.564, 7.817, 16.23], [0.697, 3.599, 22.805], [6.567, 7.288, 15.984], [9.788, 5.352, 22.314], [9.825, 7.103, 24.267], [4.541, 5.347, 22.314], [3.282, 8.854, 23.895], [4.538, 1.854, 22.319], [5.945, 3.596, 22.805], [6.181, 3.908, 16.246], [7.062, 5.345, 22.514], [4.873, 5.406, 20.224], [5.739, 7.126, 20.724], [6.262, 5.436, 18.664], [2.853, 2.369, 19.714], [7.216, 8.609, 14.368], [3.257, 8.124, 19.933], [8.81, 2.536, 12.598], [4.117, 0.219, 13.717], [1.862, 0.386, 14.659], [8.968, 7.779, 16.841], [0.819, 1.712, 12.215], [4.847, 0.771, 17.144], [3.019, 7.019, 17.463], [3.438, 4.095, 16.15], [6.56, 0.096, 17.555], [5.08, 3.521, 14.835], [2.943, 5.64, 13.406], [1.72, 0.238, 18.436], [8.077, 2.66, 19.498], [8.252, 7.733, 19.311], [7.856, 9.954, 15.396], [1.881, 7.074, 19.197], [8.442, 2.485, 16.805], [7.449, 6.935, 17.798], [3.981, 9.656, 16.459], [2.598, 6.445, 10.02], [7.39, 9.21, 12.564], [0.95, 3.717, 16.739], [10.897, 8.579, 15.066]]}, "notes_on_the_results": {"known_limit": "Where our DFT code holds a lanthanide's 4f shell in the core, it uses pslibrary's PAW files with an added f projector. That projector was set by agreement with VASP, so a repeat in VASP isn't wholly independent. "}, "run_times": ["melt and quench of 2 cells with the learned potential PET-MAD, 64 runs (170 atoms): 2,063 to 6,745 s each on 4 vCPUs (AMD EPYC, Intel Xeon).", "r²SCAN relaxation in our DFT code, 128 runs (170 atoms): 132 to 729 s each on 16 vCPUs (AMD EPYC, Intel Xeon).", "HSE06 single point in our DFT code, 4 runs (170 atoms): 686 to 1,830 s each on 16 vCPUs (AMD EPYC, Intel Xeon)."]}